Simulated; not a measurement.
{"formula": "BaY2S3", "space_group": "P-3m1", "property": "surface energy and work function", "of": {"face": "(1 0 -1 0)", "termination": "S (out of YS), with Y (out of YS) at 1.16 Å and BaS at 2.33 Å beneath it as cut"}, "method": {"name": "r²SCAN on a slab", "program": "dft", "known_error": "In our r²SCAN tests, work functions were 0.2 eV too low on average and up to 0.7 (37 faces of 16 crystals), and five elements' mean surface energies within 21% of measurement; compounds' are untested."}, "notes": ["The surface stress is rough: in our test on one face of a metal, it went from 0.8 to 1.9 N/m with the mesh and the thickness.", "The cut isn't flat, but goes round some atoms.", "The slab is bare and stoichiometric. A learned potential (PET-OMat) chose its cut and starting positions, from which r²SCAN relaxed it. A reconstruction may have been missed, and no other thickness was tried."], "caution": "Some of these results are doubtful; see the notes after them.", "values": {"surface_energy_J_per_m2": 0.93, "work_function_eV": 3.45, "tensile_surface_stress_averaged_over_directions_N_per_m": 0.6, "outer_atoms_move_out_from_slab_middle_A": {"S": -0.11}}, "structure": {"cell": {"a": 4.032, "c": 10.316}, "sites": [["Ba", "1a", 0, 0, 0], ["Y", "2d", "1/3", "2/3", 0.35], ["S", "1b", 0, 0, 0.5], ["S", "2d", "1/3", "2/3", 0.7978]], "relaxed_in": "r²SCAN", "starting_structure": "a calculated one from the Open Quantum Materials Database", "slab": {"atoms": 24, "thickness_A": 14.0, "surface_cell": {"a": 4.03, "b": 10.32, "gamma": 90.0}}}, "ground_state": {"method": "r²SCAN", "program": "dft", "energy_above_hull_meV_per_atom": 19, "magnetic_order": "none"}, "notes_on_the_results": {"notes": ["Those differ slightly, which adds to the error of any difference between the runs, and can by itself fail a check.", "The cut breaks 9.6 Ba–S (3.13 Å) and 9.6 Y–S (2.78 to 2.80 Å) bonds per nm², for the two new faces together.", "Another cut of this face gives 0.93 J/m²."]}, "run_times": {"this_property": ["The learned potential PET-OMat, first guess at the structure, which DFT may not use (6 atoms): 9 s on 4 vCPUs (AMD EPYC).", "The learned potential PET-OMat, screening and relaxations of candidate slabs, 3 runs (at most 112 atoms): from 23 s (1 face) to 1.9 min (13 faces) on 16 vCPUs, summing to 2.9 min.", "r²SCAN relaxation in a fixed cell, 4 runs (cell with vacuum): from 42 s (30 atoms, 27 k-points, 6 steps) to 92 s (48 atoms, 20 k-points, 6 steps) on 16 vCPUs (Intel Xeon), summing to 4.6 min.", "r²SCAN single point, 5 runs: from 33 s (12 atoms, 784 k-points) to 85 s (30 atoms, 70 k-points, cell with vacuum) on 16 vCPUs, summing to 4.9 min.", "r²SCAN single point, 2 runs (6 atoms): 51 s (1,596 k-points) and 52 s (1,610 k-points) on 4 vCPUs (AMD EPYC).", "r²SCAN single point (24 atoms, 112 k-points, cell with vacuum): 67 s on 16 vCPUs (Intel Xeon).", "Together these used 3.7 vCPU-hours.", "These runs were for 4 cuts of its faces together."]}}